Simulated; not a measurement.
{"formula": "P", "space_group": "P-1", "property": "point defect", "of": {"defect": "O on P's site", "site": ["P", "2i", 0.0379, 0.1029, 0.3457]}, "method": {"name": "HSE06 supercell at one k-point, with the atoms held where r²SCAN+rVV10 left them after a search in PBEsol, and corrected for its size", "program": "VASP 6.6.1, with our DFT code for the band gap and the permittivities, and pydefect 0.10.1 for the correction"}, "notes": ["Only the nearest neighbours are listed, so longer bonds may be left out.", "The remaining notes are on the crystal's structure and ground state.", "The gap in r²SCAN+rVV10 is typically 20 to 30% too narrow, by our tests."], "values": {"host_band_gap_eV": 2.34, "stable_charges": [1, 0, -1], "transition_levels": [{"charges": "+1/0", "above_valence_band_eV": 0.3, "below_conduction_band_eV": 2.05}, {"charges": "0/-1", "above_valence_band_eV": 1.54, "below_conduction_band_eV": 0.81}]}, "structure": {"cell": {"a": 7.134, "b": 11.684, "c": 12.376, "alpha": 105.01, "beta": 107.13, "gamma": 96.34}, "sites": [["P", "2i", 0.0042, 0.4296, 0.3366], ["P", "2i", 0.0362, 0.9495, 0.4209], ["P", "2i", 0.0379, 0.1029, 0.3457], ["P", "2i", 0.0369, 0.4732, 0.7955], ["P", "2i", 0.0467, 0.9887, 0.8463], ["P", "2i", 0.0822, 0.4172, 0.0656], ["P", "2i", 0.1193, 0.8342, 0.9082], ["P", "2i", 0.181, 0.2699, 0.1344], ["P", "2i", 0.2305, 0.6585, 0.3328], ["P", "2i", 0.2344, 0.8273, 0.6478], ["P", "2i", 0.2422, 0.7243, 0.7733], ["P", "2i", 0.2506, 0.1858, 0.6565], ["P", "2i", 0.2574, 0.7756, 0.2233], ["P", "2i", 0.2898, 0.3689, 0.3291], ["P", "2i", 0.2981, 0.2406, 0.8481], ["P", "2i", 0.3635, 0.0808, 0.9054], ["P", "2i", 0.3842, 0.6705, 0.089], ["P", "2i", 0.4038, 0.499, 0.129], ["P", "2i", 0.4627, 0.5449, 0.3249], ["P", "2i", 0.4889, 0.9737, 0.7723], ["P", "2i", 0.489, 0.0825, 0.65]], "relaxed_in": "r²SCAN+rVV10", "starting_structure": "a calculated one from the Materials Project"}, "ground_state": {"method": "r²SCAN+rVV10", "program": "our DFT code", "energy_above_hull_meV_per_atom": 0, "magnetic_order": "none"}, "notes_on_the_results": {"notes": ["Charges from +1 to −1 were calculated, in a supercell of 84 atoms whose images lie 12.4 Å apart. There, at one mean-value k-point, away from Γ, VASP relaxed eleven defect structures with PBEsol, and then, with r²SCAN+rVV10, the best at each charge that the defect held. A relaxation stops, often at its first step in the second functional, once it is predicted to gain under 4 meV more in the first or 8 meV in the second, and that gain is counted. One that runs out of steps may have up to 50 meV left. The size correction (after Kumagai and Oba) uses a static permittivity of 6.2 to 10.4 by axis. Of three sites it is on the one that is lowest at a charge of +1, by 0.37 and 0.48 eV in PBEsol. Its other charges were started only there, and on another site its levels may differ. Of the 21 sites that P has, only three were calculated.", "VASP then ran HSE06 on three of the defect's structures and on the perfect cell, with the atoms held. Those are the states that were stable in r²SCAN or might become so, and the hybrid hasn't tested any other charge. The valence-band top is the perfect cell's highest level, moved by r²SCAN's step from its k-point to the true top, and the gap of 2.3 eV is HSE06's by our DFT code.", "As the Fermi level rises through the gap, the defect's charge goes from +1 to 0, then −1. (+1/0) lies 0.30 eV above the valence-band top and 2.05 eV below the conduction-band bottom. (0/−1) lies 1.54 eV above the valence-band top and 0.81 eV below the conduction-band bottom.", "Counting from the valence-band top, the study from r²SCAN+rVV10's energies, in the same gap, has (+1/0) at 0.26 eV; (0/−1) at 1.50 eV.", "At a charge of +1, it has 3 P at 1.81 to 1.89 Å, where P had 3 P at 2.21 Å, and lies 0.6 Å off the site. At a charge of 0, with one unpaired electron and 66% of the atoms' spin on one P, it has 2 P at 1.67 Å, where P had 3 P at 2.21 Å (of which 1 P is now 2.88 Å away), and lies 0.4 Å off the site. At a charge of −1, it has 2 P at 1.66 Å, where P had 3 P at 2.21 Å (of which 1 P is now 3.01 Å away), and lies 0.6 Å off the site."], "on_the_method": {"known_error": "Twenty donors' levels were 0.13 eV from measured ones on average, but the eight deeper than 0.1 eV were 0.3 off and the worst 1.2."}}, "run_times": {"this_property": ["Our DFT code, r²SCAN single point, 2 runs (42 atoms): 10 s (12 k-points) and 19 s (48 k-points) on 16 vCPUs (AMD EPYC).", "Our DFT code, r²SCAN single point with band energies, 4 runs (42 atoms, 12 k-points): from 16 s (bands at 15 k-points) to 51 s (bands at 74 k-points) on 16 vCPUs (AMD EPYC), summing to 2.4 min.", "Our DFT code, HSE06 single point with band energies (42 atoms, 6 k-points, bands at 8 k-points): 7.3 min on 32 vCPUs (AMD EPYC).", "Our DFT code, r²SCAN single point with band energies (42 atoms, 24 k-points, bands at 4 k-points): 14 s on 16 vCPUs (AMD EPYC).", "Our DFT code, r²SCAN DFPT Γ-point phonons, permittivity and Born charges with their ground state (42 atoms, 24 k-points, further k-points of its own for the field's response): 6.0 min on 16 vCPUs (AMD EPYC).", "pydefect, finite-size charge corrections, 12 runs: 2 to 4 s each on 4 vCPUs (AMD EPYC), summing to 39 s.", "Its runs, timed or not, include those on the perfect crystal, and the semilocal search for the defect's structures."]}}